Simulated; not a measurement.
{"formula": "Na3VO3Se", "space_group": "R3c", "property": "relaxed structure and formation energy", "method": {"name": "r²SCAN", "program": "dft", "known_error": "On oxides and halides in our tests, it missed measured formation enthalpies by 0.07 eV per atom and volumes by 1% on average. Its competing phases and elements may have used any of our builds. Put on one zero, their energies agreed within 0.13 meV per atom in nine of ten, but about one magnetic run in fifty ended in another state."}, "notes": ["A learned potential took the relaxation's first steps, and DFT finished it. No distortion of lower symmetry was looked for, except any that an order of spins or orbitals brings, so the crystal may be unstable against one.", "The hull is built from a list of measured and predicted phases of these elements, in the same method. Most of those were relaxed by a learned potential and then loosely by DFT, which in a few left the potential's cell as it was.", "In our tests the cohesive energies of 22 transition metals missed by 0.4 eV per atom on average, and a compound carries its elements' errors in proportion.", "The formation energy is relative to bcc Na, bcc V, O₂ molecules and trigonal Se.", "Our list of phases has no other structure of this formula, so none was compared.", "In a chromate or an alkali metal's vanadate, the gap in r²SCAN can be too wide, as four were by 15 to 23% in our tests."], "values": {"formation_energy_eV_per_atom": -2.07, "energy_above_hull_meV_per_atom": 0, "cohesive_energy_eV_per_atom": 4.44, "band_gap_eV": 3.16, "gap_is_direct": true, "least_direct_gap_eV": 3.16, "density_g_per_cm3": 3.09, "volume_Å3_per_atom": 16.59, "magnetic_order": "none", "dimensions_of_bonding": 3, "is_polar": true, "nearest_neighbours_Å": {"V–O": 1.69, "V–Se": 2.36, "Na–O": 2.4}, "neighbours": {"Na": "4 O (2 at 2.40, 1 at 2.49 and 1 at 2.62 Å), 2 Se at 2.98 and 3.11 Å and 1 V at 3.00 Å [distorted NaO₄Se₂ trigonal prism]", "V": "3 O at 1.69 Å and 1 Se at 2.36 Å [VO₃Se tetrahedron]", "O": "1 V at 1.69 Å and 4 Na (2 at 2.40, 1 at 2.49 and 1 at 2.62 Å)", "Se": "1 V at 2.36 Å and 6 Na (3 at 2.98 and 3 at 3.11 Å)"}, "shortest_distances_of_other_pairs_Å": {"Na–Na": 3.43}, "lowest_mixture_of_other_formulas": [{"formula": "Na4V2O7", "space_group": "C2/c", "share_of_atoms": 0.443, "formation_energy_eV_per_atom": -2.414, "structure_is_from": "the Materials Project"}, {"formula": "Na2Se", "space_group": "Fm-3m", "share_of_atoms": 0.239, "formation_energy_eV_per_atom": -1.266, "structure_is_from": "the Materials Project"}, {"formula": "Na3V5O12", "space_group": "Ia-3d", "share_of_atoms": 0.227, "formation_energy_eV_per_atom": -2.578, "structure_is_from": "Alexandria"}, {"formula": "Na2Se2", "space_group": "P6_3/mmc", "share_of_atoms": 0.091, "formation_energy_eV_per_atom": -0.997, "structure_is_from": "the Materials Project"}], "energy_above_that_mixture_meV_per_atom": -21}, "structure": {"cell": {"a": 8.665, "c": 12.248}, "sites": [["Na", "18b", 0.0025, 0.3187, 0], ["V", "6a", 0, 0, 0.2866], ["O", "18b", 0.147, 0.4809, 0.4944], ["Se", "6a", 0, 0, 0.0936]], "relaxed_in": "r²SCAN", "before_relaxation": {"source": "a calculated one, made by putting other elements into a structure from the Materials Project or the Crystallography Open Database and relaxing it with the learned potential PET-OMat", "space_group": "R3c", "cell": {"a": 8.783, "c": 12.544}, "sites": [["Na", "18b", 0.0006, 0.314, 0], ["V", "6a", 0, 0, 0.2863], ["O", "18b", 0.1489, 0.4762, 0.4939], ["Se", "6a", 0, 0, 0.0959]]}}, "notes_on_the_results": {"notes": ["Through its 4 O and 2 Se, Na shares edges with 6 Na and 2 V, and corners with 10 Na (Na–O/Se–Na 106 to 174°) and 2 V. Through its 3 O and 1 Se, V shares edges with 6 Na, and corners with 6 Na.", "The relaxed crystal is itself among the listed phases, one from our own calculations.", "No moments survive from a start with parallel spins.", "The band gap is direct, at Γ."]}, "run_times": {"relaxation_and_ground_state": ["r²SCAN single point, 2 runs (16 atoms): 19 s (50 k-points, spin-polarised) and 23 s (175 k-points) on 4 vCPUs.", "r²SCAN relaxation (16 atoms, 50 k-points, 6 steps): 20 s on 4 vCPUs (AMD EPYC).", "r²SCAN single point with band energies, 2 runs (16 atoms, 50 k-points): 15 s (bands at 11 k-points) and 19 s (bands at 43 k-points) on 4 vCPUs.", "Together these used 6.4 vCPU-minutes."]}}